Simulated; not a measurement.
{"formula": "AlBO3", "space_group": "Pnma", "property": "refractive index and optical absorption", "method": {"name": "r²SCAN by independent particles, moved to HSE06's gap, without excitons, local fields, phonons or spin–orbit coupling", "program": "dft", "known_error": "In our tests on 54 crystals with direct gaps over 1.2 eV, it missed the refractive index measured below the gap by 3% on average, while Abbe numbers were about a quarter too high, and absorption near the edge was often only half the measured."}, "notes": ["The onsets share the error of HSE06's gap. In our tests on 19 crystals other than halides to which it gave over 6 eV, HSE06 missed the measured gap, mostly an edge of absorption, by 0.65 eV on average, and was usually too narrow.", "Coordinates of k are in the reciprocal axes of the conventional cell.", "The remaining notes are on the crystal's structure and ground state.", "The gap in r²SCAN is typically 20 to 30% too narrow, by our tests."], "caution": "The crystal's structure or ground state is in some doubt; see the notes after the results.", "structure": {"cell": {"a": 5.346, "b": 7.161, "c": 4.266}, "sites": [["Al", "4a", 0, 0, 0], ["B", "4c", 0.1298, 0.25, 0.4984], ["O", "4c", 0.0342, 0.25, 0.2006], ["O", "8d", 0.1885, 0.0868, 0.6552]], "relaxed_in": "r²SCAN", "starting_structure": "a calculated one from the Alexandria database"}, "values": {"refractive_index_at_long_wavelengths": 1.7, "electronic_permittivity": 2.88, "refractive_index_at_589_nm": 1.71, "refractive_index_at_589_nm_by_polarisation": {"along a": 1.69, "along b": 1.71, "along c": 1.72}, "birefringence_at_long_wavelengths": 0.035, "birefringence_at_589_nm": 0.036, "abbe_number": 90, "onset_of_direct_absorption_at_1_per_μm_eV": 8.05, "onset_above_band_gap_eV": 0.44, "onset_of_direct_absorption_at_10_per_μm_eV": 8.63, "direct_absorption_at_589_nm_per_μm": 0, "efficiency_of_an_ideal_solar_cell_0.5_μm_thick_by_direct_absorption_percent": 0.0}, "ground_state": {"method": "r²SCAN", "program": "dft", "energy_above_hull_meV_per_atom": 49, "magnetic_order": "none"}, "notes_on_the_results": {"notes": ["Every transition is moved up by 1.12 eV, which makes the least direct gap 7.69 eV, as in HSE06. The band gap in HSE06 is 7.61 eV, and without phonons nothing is absorbed between the two.", "The transition across r²SCAN's least direct gap, at a point near k = (0, 0, 0.39), is forbidden or nearly so: its Kane energy 2|p|²/m is under 0.01 eV. The first transition at that point whose mean Kane energy is 1 eV or more lies 1.96 eV higher.", "Direct absorption that is under 1 per μm, but can still matter in a thick piece, begins at the least direct gap of 7.69 eV.", "Some polarisation reaches 1 per μm at 8.02 eV, and at 8.31 eV all of them do, a spread of 0.29 eV. By axis, it is first reached at 8.06 eV along a, 8.02 eV along b and 8.31 eV along c.", "Up to 15 eV, the mean ε₂, smoothed by 0.1 eV, has peaks of 3.0 at 10.3 eV and 2.6 at 11.8 eV.", "The remaining notes are on the crystal's structure and ground state.", "Another structure of this formula, a measured one (COD 9011183) in space group R-3c, lies 48 meV per atom below the crystal."]}, "run_times": {"this_property": ["HSE06 single point with band energies (20 atoms, 54 k-points, bands at 9 k-points): 17 s on 16 vCPUs (AMD EPYC).", "r²SCAN single point with independent-particle optics (20 atoms, 96 k-points, 48-point k-mesh for the optics, 97 bands, k·p interpolation between the k-points): 35 s on 4 vCPUs (AMD EPYC).", "r²SCAN single point with independent-particle optics (20 atoms, 96 k-points, 1 k-point for the optics, 35 empty bands): 11 s on 4 vCPUs (AMD EPYC).", "Together these used 7.6 vCPU-minutes."]}}